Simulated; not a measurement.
{"formula": "Rb4AgCl6", "space_group": "P4/mnc", "property": "relaxed structure and formation energy", "method": {"name": "r²SCAN+rVV10", "program": "dft"}, "notes": ["A learned potential took the relaxation's first steps, and DFT finished it. No distortion of lower symmetry was looked for, except any that an order of spins or orbitals brings, so the crystal may be unstable against one.", "The hull is built from a list of measured and predicted phases of these elements, in the same method. Most of those were relaxed by a learned potential and then loosely by DFT, which in a few left the potential's cell as it was.", "In our tests the cohesive energies of 22 transition metals missed by 0.4 eV per atom on average, and a compound carries its elements' errors in proportion.", "A label such as Cl1 counts that element's sites, in the structure's order.", "The formation energy is relative to bcc Rb, fcc Ag and Cl₂ molecules.", "Our list of phases has no other structure of this formula, so none was compared.", "Without a U, the gap in r²SCAN+rVV10 of a compound with moments on an open d shell can be several times too narrow.", "r²SCAN+rVV10 can choose the wrong magnetic order, or give one to a crystal that really has none."], "values": {"formation_energy_eV_per_atom": -1.83, "energy_above_hull_meV_per_atom": 35, "cohesive_energy_eV_per_atom": 3.14, "band_gap_eV": 0.43, "gap_is_direct": false, "least_direct_gap_eV": 0.55, "density_g_per_cm3": 3.37, "volume_Å3_per_atom": 29.71, "magnetic_order": "antiferromagnetic", "kind_of_order_is_decided_in_this_method": true, "net_moment_μB_per_formula_unit": 0.0, "dimensions_of_bonding": 3, "is_polar": false, "nearest_neighbours_Å": {"Ag–Cl": 2.41, "Rb–Cl": 3.23}, "neighbours": {"Rb": "8 Cl (4 at 3.23, 2 at 3.28 and 2 at 3.73 Å) [distorted RbCl₈ triangular dodecahedron]", "Ag": "6 Cl (2 at 2.41 and 4 at 2.83 Å, the nearest two 180° apart) [AgCl₆ octahedron, uneven bonds]", "Cl1": "1 Ag at 2.41 Å and 4 Rb at 3.28 Å", "Cl2": "1 Ag at 2.83 Å and 6 Rb (4 at 3.23 and 2 at 3.73 Å)"}, "shortest_distances_of_other_pairs_Å": {"Rb–Rb": 3.75, "Rb–Ag": 3.94}, "lowest_mixture_of_other_formulas": [{"formula": "RbCl", "space_group": "Pm-3m", "share_of_atoms": 0.545, "formation_energy_eV_per_atom": -2.282, "structure_is_from": "the Materials Project"}, {"formula": "RbAgCl3", "space_group": "Pm-3m", "share_of_atoms": 0.455, "formation_energy_eV_per_atom": -1.366, "structure_is_from": "the Materials Project"}], "energy_above_that_mixture_meV_per_atom": 35}, "structure": {"cell": {"a": 8.625, "c": 8.786}, "sites": [["Rb", "8g", 0.1536, 0.6536, 0.25], ["Ag", "2a", 0, 0, 0], ["Cl", "4e", 0, 0, 0.2745], ["Cl", "8h", 0.1176, 0.3064, 0]], "relaxed_in": "r²SCAN+rVV10", "before_relaxation": {"source": "a calculated one from the Alexandria database", "space_group": "P4/mnc", "cell": {"a": 9.002, "c": 9.05}, "sites": [["Rb", "8g", 0.1652, 0.6652, 0.25], ["Ag", "2a", 0, 0, 0], ["Cl", "4e", 0, 0, 0.2694], ["Cl", "8h", 0.1031, 0.3022, 0]]}}, "notes_on_the_results": {"notes": ["The RbCl in the mixture lies 5 meV per atom below its usual form, which is in space group Fm-3m (COD 9009736).", "The relaxed crystal is itself among the listed phases, one from Alexandria.", "The band gap is indirect, from A to Γ. The least direct gap lies at M."], "on_the_method": {"known_error": "On compounds with a large volume per atom in our tests, it missed measured formation enthalpies by 0.06 eV per atom and volumes by 1.7% on average. Its competing phases and elements may have used any of our builds. Put on one zero, their energies agreed within 0.13 meV per atom in nine of ten, but about one magnetic run in fifty ended in another state."}}, "run_times": {"relaxation_and_ground_state": ["The learned potential PET-MAD, first guess at the structure, which DFT may not use (22 atoms): 11 s on 4 vCPUs (AMD EPYC).", "r²SCAN+rVV10 single point, 7 runs (spin-polarised): from 9 s (22 atoms, 3×3×3 k-mesh) to 55 s (22 atoms, 128 k-points) on 16 vCPUs (Intel Xeon), summing to 2.2 min.", "r²SCAN+rVV10 single point, 2 runs (22 atoms, light settings): 20 s (3×3×3 k-mesh) and 37 s (16 k-points, spin-polarised) on 4 vCPUs (Intel Xeon).", "r²SCAN+rVV10 relaxation (22 atoms, 36 k-points, spin-polarised, 6 steps): 22 s on 16 vCPUs (Intel Xeon).", "r²SCAN+rVV10 single point with band energies, 2 runs (22 atoms, 54 k-points, spin-polarised): 43 s (bands at 21 k-points) and 55 s (bands at 49 k-points) on 16 vCPUs (Intel Xeon).", "Together these used 71 vCPU-minutes."]}}